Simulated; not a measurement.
{"formula": "La4FeO8", "space_group": "Cmmm", "property": "magnetic ground state among collinear orders", "method": {"name": "r²SCAN+U (U = 2.5 eV on Fe)", "program": "dft", "known_error": "On oxides and halides with a U in our tests, it told rightly whether a magnet has a net moment or is an antiferromagnet in 158 of 184, missed measured ordered moments by 0.3 μB on average, and gave an order to 10 of 11 that really have none. Its competing phases and elements may have used any of our builds. Put on one zero, their energies agreed within 0.13 meV per atom in nine of ten, but about one magnetic run in fifty ended in another state."}, "notes": ["The moments are spins alone, and a site's is that within a sphere whose radius is about 0.4 of its atom's shortest bond.", "A label such as O1 counts that element's sites, in the structure's order.", "In our tests on oxides, the gap in r²SCAN with a U missed measured ones by 0.5 eV on average, and was about as often too wide as too narrow."], "caution": "Some of these results are doubtful; see the notes after them.", "structure": {"cell": {"a": 5.289, "b": 12.988, "c": 5.312}, "sites": [["La", "4i", 0, 0.3638, 0], ["La", "4j", 0, 0.1373, 0.5], ["Fe", "2a", 0, 0, 0], ["O", "4i", 0, 0.1744, 0], ["O", "4j", 0, 0.3135, 0.5], ["O", "8o", 0.2431, 0, 0.2383]], "relaxed_in": "r²SCAN+U (U = 2.5 eV on Fe)", "starting_structure": "a calculated one from the Alexandria database"}, "values": {"magnetic_order": "antiferromagnetic", "kind_of_order_is_decided_in_this_method": true, "net_moment_μB_per_formula_unit": 0.0, "site_moments_μB": {"Fe": [3.11, -3.11], "O1": [0.11, -0.11], "O3": [0.05, -0.05]}, "list_of_orders": [{"order": "the ground state's order (spins opposed in all of the Fe–Fe pairs at 5.29 Å, all at 5.31 Å and half at 7.01 Å)", "energy_meV_per_magnetic_atom": -8.5}, {"order": "spins opposed in none of the Fe–Fe pairs at 5.29 Å, all at 5.31 Å and all at 7.01 Å", "energy_meV_per_magnetic_atom": -7.4}, {"order": "spins opposed in all of the Fe–Fe pairs at 5.29 Å, none at 5.31 Å and half at 7.01 Å", "energy_meV_per_magnetic_atom": -5.9}, {"order": "spins opposed in none of the Fe–Fe pairs at 5.29 Å, none at 5.31 Å and all at 7.01 Å", "energy_meV_per_magnetic_atom": -4.6}, {"order": "parallel spins", "energy_meV_per_magnetic_atom": 0}]}, "ground_state": {"method": "r²SCAN+U", "program": "dft", "energy_above_hull_meV_per_atom": 82}, "notes_on_the_results": {"notes": ["By their coarse meshes of k-points, the list's energies can be several meV off.", "Spins are opposed in all of the Fe–Fe pairs at 5.29 Å and in all at 5.31 Å. The spins form alternating (111) layers, 3.6 Å apart.", "This is the lowest state found from seven collinear starts. The list's distances and energies, per Fe, are from rougher runs with fewer k-points, on the structure relaxed from parallel spins. With the full k-points, and relaxed only where that promised a gain, this state lies 8.5 meV per Fe below parallel spins. Relaxing this order promised next to no gain, so its structure is the one to which the parallel start relaxed. The list leaves out further states, from −2.8 up.", "The electrons with a U may settle in several states, and this is the lowest that a search found in this cell."]}}